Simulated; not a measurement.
{"series": "BN(C(CH3)(NCH(CH3)2))(CH(CH3)2)*, on the clean faces of conductors", "what_changes": "the face", "about": "These values are gathered from the members' own records, and the series may have further members that aren't given here. A pair of members is compared in the methods that have both. The methods disagree on it if two put it in opposite orders, each by more than any stated margin, and it's otherwise too close to tell if one is within that margin. Signs are counted likewise. A percentage is null where the mean size is within the margin. Agreement between methods doesn't show that they're right.", "quantities": [{"quantity": "the energy of BH3(g) + 2 NH3(g) + 8 CH4(g) → BN(C(CH3)(NCH(CH3)2))(CH(CH3)2)* + 12 H2(g), in eV", "methods_and_checks": ["Plane-wave PAW DFT. rev-vdW-DF2 made the structures and vibrations, from starts that learned potentials proposed, and r²SCAN+rVV10, optB88-vdW and RPBE are single points on those structures. optB88-vdW is close kin to rev-vdW-DF2, so their agreement shows little, and RPBE has no dispersion, so it binds large fragments too weakly. A star marks what is adsorbed. Each fragment is alone in its cell on a clean face, where a film that grows is crowded and rough. Energies are electronic, with no zero-point energy unless they say so. Against 9 binding energies of H, O and small molecules on Ru, Rh and Ir, derived from measurements, the mean absolute error was 0.33 eV (29% of the mean size) in rev-vdW-DF2, 0.49 (43%) in r²SCAN+rVV10, 0.33 (29%) in optB88-vdW and 0.29 (25%) in RPBE. In rev-vdW-DF2, all of them were too strong. RPBE's error is mostly that of NH₃ and two alkanes, which it binds too weakly or not at all. In rev-vdW-DF2, 7 differences between them of over 0.2 eV (0.61 on average) were 25% off, and 100% had the right sign. So rev-vdW-DF2 missed our pass mark (0.2 eV and 25%, with differences under 50% off and 85% right in sign). Trends between faces are barely tested. No measured case had a halogen, a precursor or a large ligand, or was on Mo or a compound."], "members": [{"member": "Co(0001)", "rev-vdW-DF2": 3.66, "r²SCAN+rVV10": 4.53, "optB88-vdW": 3.56, "RPBE": 7.29}, {"member": "Cu(111)", "rev-vdW-DF2": 4.86, "r²SCAN+rVV10": 5.47, "optB88-vdW": 4.75, "RPBE": 8.24}], "agreement": {"margin": 0.05, "all methods but RPBE": {"on_each_member's_sign": {"agree": 2, "disagree": 0}, "on_each_pair's_order": {"agree": 1, "disagree": 0}}, "all methods": {"on_each_member's_sign": {"agree": 2, "disagree": 0}, "on_each_pair's_order": {"agree": 1, "disagree": 0}}, "r²SCAN+rVV10 against rev-vdW-DF2": {"on_each_member's_sign": {"agree": 2, "disagree": 0}, "on_each_pair's_order": {"agree": 1, "disagree": 0}, "mean_difference": 0.74, "mean_absolute_difference_as_percent_of_the_mean_size": 17.4, "mean_absolute_difference_in_changes_between_members_as_percent_of_their_mean_size": 21.7}, "optB88-vdW against rev-vdW-DF2": {"on_each_member's_sign": {"agree": 2, "disagree": 0}, "on_each_pair's_order": {"agree": 1, "disagree": 0}, "mean_difference": -0.105, "mean_absolute_difference_as_percent_of_the_mean_size": 2.5, "mean_absolute_difference_in_changes_between_members_as_percent_of_their_mean_size": 0.8}, "RPBE against rev-vdW-DF2": {"on_each_member's_sign": {"agree": 2, "disagree": 0}, "on_each_pair's_order": {"agree": 1, "disagree": 0}, "mean_difference": 3.5, "mean_absolute_difference_as_percent_of_the_mean_size": 82.3, "mean_absolute_difference_in_changes_between_members_as_percent_of_their_mean_size": 20.8}}}]}